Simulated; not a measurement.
{"formula": "RaMn(PO4)2", "space_group": "C2/m", "property": "magnetic ordering temperature, exchange couplings and magnons", "method": {"name": "r²SCAN+U (U = 1.7 eV on Mn) fit to collinear orders' energies, with a classical Monte Carlo", "program": "The DFT code and UppASD 6.0.2", "known_error": "On oxides and fluorides with a U it was mostly too low, and came within a quarter of the measured ordering temperature for 7 of 9 in our first test but only 1 of 11 in a second, where it gave 0.1 to 2 times the measured one, and it was far too high for a ferromagnetic iodide."}, "notes": ["These values belong to the calculated collinear order, which may well not be the real one, and another order would have others.", "The couplings are from the energies of collinear orders, with the relaxed crystal held. 10 runs were made, in cells of up to 24 atoms. The k-meshes have 30 to 45 points.", "They are fitted to E = −Σ J e·e over pairs of unit vectors, so a positive J favours parallel spins. There are 5 couplings, out to 9.4 Å, which take in those of longer bonds. The fit has no separate term for 2 bonds within that reach, the shortest at 8.04 Å, so their couplings are either missing or taken in by others. They have as many terms as there are energies, so nothing tests the fit.", "The model leaves out anisotropy, which can hold a collinear order against a small gain.", "The Curie–Weiss temperature is much rougher than an ordering temperature, and can have the wrong sign where couplings compete.", "A coupling's neighbours are the number of such pairs that an atom of its first site has, on average.", "With the same couplings, quantum spins S would have mean-field and Curie–Weiss temperatures (S + 1)/S times as large as these classical ones.", "With a U the couplings and magnons may still be too strong. Classical spins order too low, which can hide that in the temperature.", "The values leave out spin–orbit coupling.", "The remaining notes are on the crystal's structure and ground state.", "Nearly all the compounds of Ra from which the hull is built are copies of like elements' compounds, so a missing competing phase is likelier than usual.", "In our tests on oxides, the gap in r²SCAN with a U missed measured ones by 0.5 eV on average, and was about as often too wide as too narrow.", "r²SCAN+U can choose the wrong magnetic order, or give one to a crystal that really has none."], "caution": "Some of these results are doubtful; see the notes after them.", "structure": {"cell": {"a": 8.04, "b": 5.138, "c": 7.878, "beta": 95.29}, "sites": [["Ra", "2a", 0, 0, 0], ["Mn", "2c", 0, 0, 0.5], ["P", "4i", 0.3705, 0, 0.6902], ["O", "4i", 0.2301, 0, 0.5466], ["O", "4i", 0.3201, 0, 0.8711], ["O", "8j", 0.0178, 0.2553, 0.3278]], "relaxed_in": "r²SCAN+U (U = 1.7 eV on Mn)", "starting_structure": "a guess, made by putting other elements into another crystal's structure, with its cell estimated from like compounds, by learned potentials and a fit to DFT's volumes"}, "values": {"neel_temperature_K": 2.8, "mean_field_temperature_K": 19, "curie_weiss_temperature_K": -23, "model_keeps_the_order": false, "magnon_bandwidth_meV": null, "mean_spins_with_what_they_induce_μB": {"Mn": 3.0}, "chief_couplings": [{"pair": "Mn–Mn", "distance_Å": 4.77, "neighbours": 4, "spins": "half opposed", "J_meV": -0.2}, {"pair": "Mn–Mn", "distance_Å": 5.14, "neighbours": 2, "spins": "opposed", "J_meV": -2.45}, {"pair": "Mn–Mn", "distance_Å": 7.88, "neighbours": 2, "spins": "opposed", "J_meV": -0.08}, {"pair": "Mn–Mn", "distance_Å": 8.89, "neighbours": 4, "spins": "half opposed", "J_meV": 0.0}, {"pair": "Mn–Mn", "distance_Å": 9.41, "neighbours": 4, "spins": "parallel", "J_meV": 0.0}]}, "ground_state": {"method": "r²SCAN+U", "program": "dft", "energy_above_hull_meV_per_atom": 0, "magnetic_order": "antiferromagnetic"}, "notes_on_the_results": {"notes": ["All of one atom's couplings add up to: Mn +5.04 meV. In such a sum each counts as positive where it favours this order. In the model, parallel spins lie 5.4 meV per spin above this order, with the structure held.", "Cooled in UppASD, the model ends in a spiral or canted state, under 0.01 meV per spin below this order. That gain is 0.2% of the cooled state's energy. In that state the Mn–Mn pairs at 4.77 Å that are parallel in this order have a mean cosine of +0.17, and the Mn–Mn pairs at 4.77 Å that are opposed in this order have a mean cosine of −0.30.", "In a classical Monte Carlo (UppASD) the cooled state orders at 2.8 K, against 19 K in mean field. That state isn't the collinear order that was calculated, but is nearly level with it and has no net moment either, so its temperatures are taken for the crystal's. In one direction its order has next to no stiffness, since its layers or chains are hardly coupled or since couplings cancel, and a lone layer or chain of such spins never quite orders. So the Monte Carlo's figure is only an estimate: the temperature at which the order spreads across the finite sample that was simulated, or across one of its layers. Whether and where the real crystal orders would depend on its anisotropy and on quantum fluctuations, which are left out."]}, "run_times": {"this_property": ["r²SCAN+U single point, 6 runs (24 atoms, spin-polarised): from 20 s (32 k-points) to 45 s (45 k-points) on 16 vCPUs (Intel Xeon), summing to 3.0 min.", "r²SCAN+U single point, 4 runs (24 atoms, spin-polarised): from 30 s to 33 s (both of those: 32 k-points) on 4 vCPUs (AMD EPYC), summing to 2.1 min.", "UppASD, classical Heisenberg Monte Carlo temperature scan with the model's ground state and spin waves (2 spins and 16 couplings per cell, supercells of some thousands of spins): 48 s on 16 vCPUs (AMD EPYC).", "Together these used 69 vCPU-minutes."]}}